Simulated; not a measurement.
{"property": "core-level binding energies and their shifts (XPS)", "surface": "bare TiN(100)", "species": "What this step leaves on the surface.", "step": "Dissociative adsorption, on bare TiN(100): RuO₄ dissociates at its bond to O", "equation": "RuO₄ → RuO₃* + O*", "notation": "A star marks what is bound to the surface.", "molecules": ["RuO₄, ruthenium tetroxide"], "structure_from": "r²SCAN+rVV10 in our DFT code relaxed it, after a search with a learned potential. In that functional the step's energy is -7.96 eV, where a negative one is downhill. That doesn't show that the step occurs, and the product may have lower forms.", "series": ["Core levels after a step on several surfaces: RuO₄ dissociates at its bond to O, changing the surface"], "slab": "The slab was cut from the bulk crystal, with 4 atomic layers. The lowest 2 are held at the bulk's places. Here its cell has 52 Ti, 52 N, Ru and 4 O in all, on 1.16 nm², which makes 0.86 of the added species per nm².", "definition": "A binding energy is the energy that takes one electron out of that atom's core shell, with the other electrons relaxed and the nuclei held, as in the main line of an X-ray photoelectron spectrum (XPS). It counts from the Fermi level. For a shift from a gas, the clean face's work function is added. A shift is this line less the other, so that a positive one is a higher binding energy. Its initial-state part is the change in the depth of the shell's Kohn–Sham level without a hole, and its final-state part is the rest, which is negative where the hole is better screened. Satellites, multiplets and vibrations are left out.", "method": "Plane-wave PAW DFT in VASP 6.6.1, in r²SCAN, RPBE and PBEsol, all on that one structure, with a cutoff of 450 eV, real-space projectors, Gaussian smearing of 0.15 eV, a Γ-centred 3×3 mesh, and the Coulomb kernel cut off across the vacuum. The PAW files are Ti_sv, N_GW, Ru and O. Each energy is the difference of two self-consistent total energies, with and without the hole (ΔSCF). The hole is spherical and has no spin, and the rest of the core is frozen. The runs are spin-polarised, with a free moment. The electron goes to the Fermi level. Our own classical correction, for a charge and its mirror image with the calculated dipole, takes out the repulsion of the hole's periodic images. Where a run lost the species' moment, it was started again with a moment held at first and then freed, and the lower state is used, unless that start failed or strongly magnetised the slab. Charges are Bader's, from critic2, and count the hole's own. They're only a rough guide to a shift, since a hole makes its atom's basin swell, and the border between two atoms of one element moves easily. So a species' gain of Bader electrons overstates what the hole draws from the slab, most of all where its atom is bonded to the surface. A bond here is a distance within about 0.4 Å of the sum of two covalent radii.", "scale": "The calculation gives only differences, so each functional is made to match one measured line of each element, which no shift depends on: Ru 3d5/2 at 280 eV from the Fermi level in ruthenium (as given by the X-Ray Data Booklet); O 1s at 539.9 eV in H2O gas (as given by Ozaki et al., 2016); Ti 2p3/2 at 453.8 eV from the Fermi level in titanium (as given by the X-Ray Data Booklet); N 1s at 405.52 eV in NH3 gas (as given by Jana and Herbert, 2023).", "known_errors": "Our lab check was on faces of metals, clean and with atoms or small molecules. r²SCAN missed 19 measured shifts of the substrate's own top atoms by 0.07 eV on average, or 20% of their mean size (RPBE by 0.06 eV and PBEsol by 0.06 eV), and by 0.1 at most, and had the right sign in 15 of the 15 of 0.2 eV or more. It missed 34 binding energies by 0.20 eV on average, or 0.05% (RPBE by 0.26 eV and PBEsol by 0.27 eV), and by 0.7 at most. In a change of those from one species or surface to another it missed by 0.29 eV, or 23% of the changes' mean size. That met our own marks. It had no case like this one, with such a species on this sort of substrate, so these values' errors may be larger. A transition metal's own line in a compound is less sure: r²SCAN missed 6 measured shifts of Ti, Cr, Fe and Co between gases by 0.45 eV on average, or 18% (HSE06 by 0.30 eV). The scale of Ru and Ti is set in a metallic crystal, and carries over to other materials less well. On such scales r²SCAN's binding energies of gases were off from measurements by -0.1 to +0.1 eV for Sn, -1.2 to -0.3 eV for Ti, -1.1 to -0.3 eV for Cr, +0.3 to +0.4 eV for Fe and +0.2 to +0.9 eV for Co (at most 0.3%), and no other element was tested. A distance between such a line and another element's has that error too, and shifts between like compounds should be surer. On the molecules by which we chose the PAW files, r²SCAN's shifts differed on average from those of all-electron PySCF, whose whole core relaxes, by 0.34 eV for Ru (5%; 3 molecules; 0.07 eV in the final-state part alone), 0.03 eV for O (2%; 8 molecules; 0.05 eV in the final-state part alone), 0.09 eV for Ti (3%; 3 molecules; 0.10 eV in the final-state part alone) and 0.04 eV for N (1%; 8 molecules; 0.02 eV in the final-state part alone). In tests on Al, Cu or Ru, a line moved by 0.02 eV on average and 0.07 at most with the holes twice as far apart, at the same coverage (6 holes, in PBEsol); by 0.01 eV on average and 0.02 at most with a finer k-mesh (6 holes, in PBEsol); by 0.04 eV on average and 0.14 at most with a cutoff of 600 eV and exact projectors (6 holes, in r²SCAN). At the top of a tall species the holes' distance moved one by 0.11 eV. No thicker slab of a metal was tested. No shift of a surface species from a free molecule was checked against measurements, and such a one also has the error of the face's vacuum level. The lines are for this coverage, and include the field of the species in the other cells. In three PBEsol tests outside metals, a quarter of the coverage moved a line by 0.14 to 0.37 eV, or 14 to 27% of the species' change to the vacuum level. A line also depends on its structure: bonds 0.02 Å shorter moved one molecule's Hf 4f by 0.22 eV.", "doubts_on_the_structure": ["Each line's atom is described by its bonds in the structure that was used."], "substrate": {"about": "Its own lines are of a hole in a supercell of 128 atoms of the bulk crystal, at the slab's calculated lattice. The scales' crystals have lattices of their own, so even a pure metal's line can differ a little from the one that sets its scale.", "binding_energy_eV": {"Ti 2p3/2": {"r²SCAN": 454.73, "RPBE": 454.75, "PBEsol": 454.76}, "N 1s": {"r²SCAN": 397.22, "RPBE": 397.22, "PBEsol": 397.43}}, "clean_face's_work_function_eV": {"r²SCAN": 2.71, "RPBE": 2.63, "PBEsol": 2.91}, "work_function_with_the_species_in_r²SCAN_eV": 4.79}, "lines": [{"line": "Ru 3d5/2", "atom": "Ru1", "which_is": "Ru in O3Ru, bonded to 3 O, and to N of the surface", "atoms_like_it_with_itself": 1, "bond_lengths_ang": {"O": [1.96, 1.98, 1.99], "surface N": [2.07]}, "height_over_the_clean_face's_outermost_heavy_atom_ang": 1.9, "doubt": "The atom has a moment, so its measured line is split by the hole's spin, and this is only about the mean of those parts.", "binding_energy_eV": {"r²SCAN": 280.06, "RPBE": 279.92, "PBEsol": 279.9}, "shifts": [{"from": "free RuO4's Ru bonded to 4 O", "eV": {"r²SCAN": -12.88, "RPBE": -12.34, "PBEsol": -12.04}, "initial-state_part_in_r²SCAN_eV": -8.21, "final-state_part_in_r²SCAN_eV": -4.67}], "in_r²SCAN": {"bader_charge_without_and_with_the_hole_e": [1.04, 0.66], "species'_gain_of_bader_electrons_with_the_hole": 1.19, "moment_without_and_with_the_hole_muB": [1.3, 0.0], "correction_for_the_hole's_images_already_included_eV": 0.0}}, {"line": "O 1s", "atom": "O2", "which_is": "O in O3Ru, bonded to Ru, and to Ti of the surface", "atoms_like_it_with_itself": 3, "bond_lengths_ang": {"Ru": [1.99], "surface Ti": [1.77]}, "height_over_the_clean_face's_outermost_heavy_atom_ang": 2.1, "binding_energy_eV": {"r²SCAN": 529.54, "RPBE": 529.5, "PBEsol": 529.65}, "shifts": [{"from": "free RuO4's O bonded to Ru", "eV": {"r²SCAN": -7.07, "RPBE": -7.03, "PBEsol": -6.86}, "initial-state_part_in_r²SCAN_eV": -4.22, "final-state_part_in_r²SCAN_eV": -2.85}], "in_r²SCAN": {"bader_charge_without_and_with_the_hole_e": [-0.97, -0.68], "species'_gain_of_bader_electrons_with_the_hole": 0.85, "range_of_the_like_atoms'_initial-state_shifts_from_this_one_eV": [-0.06, 0.0], "correction_for_the_hole's_images_already_included_eV": 0.0}}, {"line": "O 1s", "atom": "O3", "which_is": "O, bonded to Ti of the surface", "atoms_like_it_with_itself": 1, "bond_lengths_ang": {"surface Ti": [1.63]}, "height_over_the_clean_face's_outermost_heavy_atom_ang": 2.1, "binding_energy_eV": {"r²SCAN": 528.85, "RPBE": 528.88, "PBEsol": 528.98}, "shifts": [{"from": "free RuO4's O bonded to Ru", "eV": {"r²SCAN": -7.76, "RPBE": -7.65, "PBEsol": -7.53}, "initial-state_part_in_r²SCAN_eV": -5.37, "final-state_part_in_r²SCAN_eV": -2.39}], "in_r²SCAN": {"bader_charge_without_and_with_the_hole_e": [-0.93, -0.61], "species'_gain_of_bader_electrons_with_the_hole": 0.75, "correction_for_the_hole's_images_already_included_eV": -0.01}}, {"line": "Ti 2p3/2", "atom": "Ti4", "which_is": "surface Ti bonded to 5 N, and to O of the species", "atoms_like_it_with_itself": 1, "bond_lengths_ang": {"N": [2.18, 2.19, 2.19, 2.2, 2.65], "species O": [1.63]}, "height_over_the_clean_face's_outermost_heavy_atom_ang": 0.5, "binding_energy_eV": {"r²SCAN": 454.88, "RPBE": 454.91, "PBEsol": 454.86}, "shifts": [{"from": "the substrate's own line", "eV": {"RPBE": 0.16, "PBEsol": 0.1}, "initial-state_part_in_r²SCAN_eV": -0.71, "final-state_part_in_r²SCAN_eV": 0.86}], "in_r²SCAN": {"bader_charge_without_and_with_the_hole_e": [1.98, 1.7], "moment_without_and_with_the_hole_muB": [0.0, -0.8], "correction_for_the_hole's_images_already_included_eV": 0.0}}, {"line": "Ti 2p3/2", "atom": "Ti5", "which_is": "surface Ti bonded to 5 N, and to O of the species", "atoms_like_it_with_itself": 3, "bond_lengths_ang": {"N": [2.12, 2.14, 2.17, 2.17, 2.48], "species O": [1.77]}, "height_over_the_clean_face's_outermost_heavy_atom_ang": 0.3, "binding_energy_eV": {"r²SCAN": null, "RPBE": null, "PBEsol": null}, "in_r²SCAN": {"range_of_the_like_atoms'_initial-state_shifts_from_this_one_eV": [-0.24, 0.05]}}, {"line": "N 1s", "atom": "N6", "which_is": "surface N bonded to 5 Ti, and to Ru of the species", "atoms_like_it_with_itself": 1, "bond_lengths_ang": {"Ti": [2.05, 2.09, 2.17, 2.17, 2.31], "species Ru": [2.07]}, "height_over_the_clean_face's_outermost_heavy_atom_ang": -0.1, "binding_energy_eV": {"r²SCAN": 397.18, "RPBE": 397.25, "PBEsol": 397.49}, "shifts": [{"from": "the substrate's own line", "eV": {"r²SCAN": -0.04, "RPBE": 0.03, "PBEsol": 0.06}, "initial-state_part_in_r²SCAN_eV": 0.12, "final-state_part_in_r²SCAN_eV": -0.16}], "in_r²SCAN": {"bader_charge_without_and_with_the_hole_e": [-1.61, -1.4], "correction_for_the_hole's_images_already_included_eV": 0.0}}], "agreement_of_the_functionals": {"shifts_whose_sign_they_agree_on": 3, "shifts_whose_sign_they_disagree_on": 0, "other_shifts_within_0.1_eV_of_zero_in_one_or_more": 2, "their_mean_span": "0.29 eV, or 5% of the shifts' mean size"}, "clean_face's_top_atoms'_binding_energies_in_r²SCAN_eV": ["N bonded to 5 Ti, 0.0 Å deep: 396.83", "Ti bonded to 5 N, 0.2 Å deep: 454.80", "N bonded to 6 Ti, 2.2 Å deep: 397.44", "Ti bonded to 6 N, 2.2 Å deep: 454.55"], "structure": {"about": "In Å, with z along the outward normal. The atoms with lines are numbered, and the rest of the species and the slab's nearest atoms follow.", "cell_ang": [[10.77, 0.0, 0.0], [0.0, 10.77, 0.0], [0.0, 0.0, 19.0]], "atoms": ["Ru1 0.00 0.00 0.00", "O2 1.87 0.69 0.12", "O3 -3.00 4.11 0.15", "Ti4 -2.98 4.10 -1.48", "Ti5 -2.16 -0.05 -1.63", "N6 -0.09 0.45 -2.02", "O -1.98 -0.10 0.13", "O 0.40 -1.92 0.11", "Ti 2.02 0.79 -1.64", "Ti 0.36 -1.79 -1.69", "Ti -0.07 0.33 -4.06", "Ti -0.50 2.50 -2.11", "N -4.21 -0.46 -1.97", "N -2.56 2.02 -2.01", "N -1.74 -2.15 -2.03", "N -5.06 3.67 -2.00", "N -3.39 6.19 -2.00", "N -0.89 4.52 -1.99", "N -2.14 -0.04 -4.10", "N -2.97 4.09 -4.13", "N 0.77 -3.82 -2.01", "N -0.48 2.43 -4.10", "N 1.59 2.87 -2.00", "N 2.00 0.78 -4.10", "N 2.44 -1.31 -2.03", "Ti -4.62 1.61 -2.10", "Ti -3.81 -2.53 -2.10", "N 0.34 -1.71 -4.08", "Ti -5.45 5.75 -2.10", "Ti -1.32 6.55 -2.11", "N 4.07 1.20 -1.97", "Ti -4.16 -0.45 -4.12"]}, "run_times": ["the ground state of a slab in VASP, in PBEsol and then RPBE and then r²SCAN (109 atoms): 11,800 s on 16 vCPUs (AMD EPYC).", "the ground state of a slab in VASP, in r²SCAN and then RPBE and then PBEsol (109 atoms): 2,974 s on 16 vCPUs (AMD EPYC).", "a core hole of a slab in VASP, in PBEsol and then RPBE and then r²SCAN, 6 runs (109 atoms): 4,927 to 10,645 s each on 16 vCPUs (AMD EPYC).", "a core hole of a slab in VASP, in r²SCAN and then RPBE and then PBEsol, 2 runs (109 atoms): 7,503 to 7,999 s each on 16 vCPUs (AMD EPYC)."]}